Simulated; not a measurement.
{"formula": "Li(O2)4", "space_group": "R-3m", "property": "electric field gradients and quadrupole couplings", "method": {"name": "r²SCAN", "program": "dft", "known_error": "These runs use the DFT code's usual PAW data, as the ground state did."}, "notes": ["The gradients are for atoms at rest. Vzz is the tensor's principal value of largest size. A coupling is the size of eQVzz/h, for the isotope's tabulated quadrupole moment Q (Stone, IAEA, INDC(NDS)-0833, 2021). A site's number counts its element's sites in the structure's order.", "The gradients are those of the magnetic state, whose order, uneven filling of the orbitals or slight distortion can give a site a gradient or an asymmetry that the structure's symmetry forbids. Where it makes a site's atoms differ, the largest is given. An NQR line leaves out the hyperfine field of that order, which would split it.", "The remaining notes are on the crystal's structure and ground state.", "r²SCAN can give a metal moments that are too large, or that the real one lacks, and can choose the wrong order."], "caution": "Some of these results are doubtful; see the notes after them.", "structure": {"cell": {"a": 5.764, "c": 11.387}, "sites": [["Li", "3a", 0, 0, 0], ["O", "6c", 0, 0, 0.4472], ["O", "18h", 0.1661, 0.8339, 0.7789]], "relaxed_in": "r²SCAN", "starting_structure": "a calculated one from the Alexandria database"}, "values": {"sites": {"Li": {"Vzz_1e21_V_per_m2": -0.1, "asymmetry": 0.0, "Vzz_axis": "along c", "isotope": "7Li", "quadrupole_coupling_size_MHz": 0.098, "highest_NQR_line_MHz": 0.049}, "O1": {"Vzz_1e21_V_per_m2": 13.2, "asymmetry": 0.0, "isotope": "17O", "quadrupole_coupling_size_MHz": 8.17, "highest_NQR_line_MHz": 2.45}, "O2": {"Vzz_1e21_V_per_m2": 17.1, "asymmetry": 0.47, "isotope": "17O", "quadrupole_coupling_size_MHz": 10.6, "highest_NQR_line_MHz": 3.05}}}, "ground_state": {"method": "r²SCAN", "program": "dft", "energy_above_hull_meV_per_atom": 56, "magnetic_order": "ferrimagnetic", "kind_of_order_is_decided_in_this_method": false}, "notes_on_the_results": {"notes": ["At O1 and O2, a coarser mesh of k-points may change the gradient by up to a quarter, or by 0.04 × 10²¹ V/m² where it is small.", "The remaining notes are on the crystal's structure and ground state.", "The crystal's relaxation began in space group P1 with 9 atoms in the primitive cell, and ended within 0.03 Å of the higher symmetry of space group R-3m.", "The magnetic order is undecided, since the lowest states are too close to rank with confidence.", "The crystal's O₂ or O₃ groups have unpaired electrons, which r²SCAN spreads into a band. The superoxides of K, Rb and Cs are really insulators (Kováčik et al., 2012, arXiv:1206.1423), and this crystal may well be one too."]}, "run_times": {"this_property": ["r²SCAN single point with electric field gradients (9 atoms, 3,724 k-points, spin-polarised): 2.3 min on 16 vCPUs (Intel Xeon).", "r²SCAN single point with electric field gradients on a coarser k-mesh as a check (9 atoms, 1,694 k-points, spin-polarised): 59 s on 16 vCPUs (Intel Xeon).", "Together these used 52 vCPU-minutes."]}}